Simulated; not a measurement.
{"formula": "Er5Sb3", "space_group": "P6_3/mcm", "property": "electron–phonon coupling and superconductivity", "method": {"name": "An attempt at harmonic phonons and their coupling to the electrons by linear response in r²SCAN, without spin–orbit coupling, and then at the isotropic Eliashberg equations, with an assumed μ* of 0.13, the conventional value (arXiv:cond-mat/9604124), which we take at the phonons' root mean square energy", "program": "our DFT code", "known_error": "In our tests on 39 superconductors it gave 0.3 to 5.5 times the measured transition temperature, and typically 1.3 times, on 20 its λ was typically 1.5 times the value inferred from experiment, and a few metals that hardly superconduct, or don't, got transitions of up to 12 K, but no crystal in those tests has 4f moments."}, "notes": ["The 4f moments of Er, which would break the pairs and could remove any transition, are left out.", "The second relaxation and the linear response have no dispersion forces.", "The remaining notes are on the crystal's structure and ground state.", "Er is calculated as trivalent, with its 4f electrons held in the core, so their moment and levels are left out. Its PAW file is pslibrary's, regenerated with an added f projector that was set by agreement with VASP.", "The ground state's values with spin–orbit coupling are our DFT code's without it, plus the changes that VASP finds in r²SCAN, since our DFT code can't add it with our PAW files that hold 4f electrons in the core."], "caution": "Some of these results are doubtful; see the notes after them.", "structure": {"cell": {"a": 8.823, "c": 6.177}, "sites": [["Er", "4d", "1/3", "2/3", 0], ["Er", "6g", 0.2471, 0, 0.25], ["Sb", "6g", 0.6118, 0, 0.25]], "relaxed_in": "r²SCAN+rVV10", "starting_structure": "a calculated one from the Materials Project"}, "values": {"electron_phonon_coupling_lambda": null, "superconducting_temperature_without_4f_moments_K": null}, "ground_state": {"method": "r²SCAN+rVV10", "program": "our DFT code", "energy_above_hull_meV_per_atom": 0, "magnetic_order_without_4f_moments": "ferromagnetic", "kind_of_order_is_decided_in_this_method": false}, "notes_on_the_results": {"notes": ["No value is given. The ground state has moments, which a run in PBEsol didn't keep, and this calculation is of the crystal without them.", "The run's numbers follow all the same. They may be far off.", "Our DFT code relaxed the crystal again in r²SCAN, where its volume is 1.4% larger. Linear response gave its harmonic phonons and their coupling to the electrons, on a mesh that stands for a supercell 12 Å wide. The electrons' smearing of 0.4 eV, with which the phonons were calculated, can hide a weak charge-density wave. For the sums over the Fermi surface, the phonons and their coupling were interpolated onto a much denser mesh.", "Coupling: λ = 0.54, with 0.87 states per eV per atom at r²SCAN's Fermi level. The density of states is averaged over much less than 0.1 eV, and a mean over that range differs from it. The phonons that couple have a logarithmic mean of 10.4 meV and a root mean square of 11.7 meV, so λ⟨ω²⟩ = 73 meV². That product goes inversely as the mass of the atoms that move, so it weighs light atoms most, and compares the strength of scattering only between crystals of like masses. The highest phonon is 21.4 meV.", "Phonons under 10.0 meV give half of λ. By wavevector, the 44% of the zone that couples most strongly gives half. The three lowest of the 48 branches give 9%. By the atoms that move, Er gives 0.37 and Sb gives 0.16.", "Transition: the isotropic Eliashberg equations give 1.1 K with an assumed repulsion of μ* = 0.13 at the phonons' root mean square energy, 1.8 K with 0.10 and 0.64 K with 0.16. McMillan's formula gives 1.3 K, and Allen and Dynes's 1.3 K.", "The anisotropic equations, which let the gap vary over the Fermi surface as it can in a clean crystal, and follow the density of states away from the Fermi level, give 1.3 K. At a quarter of that temperature, the middle 90% of the states at the Fermi level have gaps of 0.13 to 0.23 meV, a spread of 50% of their mean.", "The coupling makes the electrons 1 + λ = 1.54 times as heavy, and with that their heat capacity over the temperature is γ = 25.23 mJ/(mol K²) per formula unit. The bands alone give a plasma energy of E = 2.7 eV and a Fermi speed of v = 0.29 × 10⁶ m/s, in the mean over directions. Without defects, the London penetration depth is then ħc√(1 + λ)/E = 90 nm. Mitrović's fit gives a superconducting gap of Δ = 0.174 meV for the isotropic transition, and so a coherence length of ħv/(πΔ(1 + λ)) = 229 nm.", "With an eighth of the points on the mesh for the Fermi surface, λ comes out 2% lower, and the transition 0.1 K lower. The density of states on the mesh for the Fermi surface is 5% above the converged one, so λ is probably about as much too high. The figure that is given for the states at the Fermi level is the converged one, and not the mesh's. The phonons' own mesh wasn't refined.", "The remaining notes are on the crystal's structure and ground state.", "The magnetic order is undecided, since a rougher run with opposed spins, which are slight within the atomic spheres, ended near or below parallel spins and wasn't followed up. DFT often gives a metal weak moments, outside its 4f shells, that the real one lacks, so this one's may not be real. In the real crystal, ordered 4f spins can induce such weak moments, and set their order."]}, "run_times": {"this_property": ["Our DFT code, r²SCAN single point, 2 runs (16 atoms): 11 s (36 k-points) and 27 s (288 k-points) on 4 vCPUs (AMD EPYC).", "Our DFT code, r²SCAN relaxation (16 atoms, 150 k-points, 5 steps): 12 s on 16 vCPUs (AMD EPYC).", "Our DFT code, r²SCAN DFPT electron–phonon coupling with its ground state, Boltzmann resistivity and Eliashberg equations (16 atoms, 6×6×6 k-mesh, 2×2×2 q-mesh, 14×14×14 fine k- and q-mesh): 18 min on 60 vCPUs (Intel Xeon).", "Together these used 18 vCPU-hours."]}}